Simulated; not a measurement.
{"formula": "C17H21BrO", "space_group": "P2_1", "property": "effective masses", "method": {"name": "r²SCAN+rVV10 without spin–orbit coupling or phonons, as the bare bands' conductivity masses, averaged over each edge's carriers at 300 K", "program": "The DFT code and BoltzTraP2 26.3.1"}, "notes": ["A carrier's mass is the harmonic mean over directions.", "The distance to the next band is the least at one k-point, among the states within 0.1 eV of the edge.", "A density-of-states mass gives the effective density of states at 300 K, and can lie under the conductivity mass where a band isn't parabolic.", "Values are capped at 50 mₑ. A heavier mass is only rough, and the interpolation's noise can make it far too light.", "Coordinates of k are in the reciprocal axes of the conventional cell.", "The remaining notes are on the crystal's structure and ground state.", "In a crystal of molecules, the gap in r²SCAN+rVV10 was typically 35 to 45% narrower than by G₀W₀ in our tests."], "structure": {"cell": {"a": 4.548, "b": 9.705, "c": 16.263, "beta": 91.14}, "sites": [["C", "2a", 0.0061, 0, 0.3349], ["C", "2a", 0.0312, 0.7634, 0.1461], ["C", "2a", 0.0444, 0.8714, 0.2854], ["C", "2a", 0.0521, 0.3536, 0.9955], ["C", "2a", 0.0874, 0.3784, 0.8], ["C", "2a", 0.0803, 0.5053, 0.3078], ["C", "2a", 0.1216, 0.2555, 0.9364], ["C", "2a", 0.1202, 0.3622, 0.4357], ["C", "2a", 0.185, 0.7572, 0.3109], ["C", "2a", 0.1888, 0.6284, 0.259], ["C", "2a", 0.186, 0.3534, 0.073], ["C", "2a", 0.2409, 0.6159, 0.4401], ["C", "2a", 0.2466, 0.4839, 0.3891], ["C", "2a", 0.3312, 0.1555, 0.9557], ["C", "2a", 0.3499, 0.7399, 0.3911], ["C", "2a", 0.3912, 0.2513, 0.0907], ["C", "2a", 0.4671, 0.1527, 0.0332], ["H", "2a", 0.0347, 0.4785, 0.8274], ["H", "2a", 0.0145, 0.6348, 0.4595], ["H", "2a", 0.1137, 0.8785, 0.5529], ["H", "2a", 0.1134, 0.931, 0.0186], ["H", "2a", 0.0932, 0.4129, 0.2696], ["H", "2a", 0.1104, 0.0874, 0.3043], ["H", "2a", 0.1526, 0.0231, 0.6801], ["H", "2a", 0.094, 0.9929, 0.3975], ["H", "2a", 0.1275, 0.4304, 0.1181], ["H", "2a", 0.2285, 0.5253, 0.6617], ["H", "2a", 0.14, 0.2666, 0.4007], ["H", "2a", 0.2313, 0.3479, 0.4952], ["H", "2a", 0.2663, 0.7833, 0.1361], ["H", "2a", 0.3286, 0.3732, 0.7983], ["H", "2a", 0.3399, 0.8335, 0.428], ["H", "2a", 0.3746, 0.6033, 0.4965], ["H", "2a", 0.387, 0.078, 0.9105], ["H", "2a", 0.417, 0.6089, 0.2395], ["H", "2a", 0.3703, 0.5745, 0.9519], ["H", "2a", 0.4766, 0.4606, 0.3754], ["H", "2a", 0.4167, 0.2238, 0.6226], ["O", "2a", 0.0024, 0.6356, 0.1876], ["Br", "2a", 0.4262, 0.7466, 0.8028]], "relaxed_in": "r²SCAN+rVV10", "starting_structure": "a measured one from the Crystallography Open Database"}, "values": {"electron_mass_mₑ": 3.2, "electron_masses_by_direction_mₑ": {"along b": 1.9, "along a": 2.5, "along c": "over 50"}, "electron_density_of_states_mass_mₑ": 2.9, "effective_density_of_conduction_states_at_300_K_per_cm3": 1.2e+20, "conduction_bottom_at": "Γ", "distance_to_the_next_conduction_band_eV": 0.18, "hole_mass_mₑ": 4.4, "hole_masses_by_direction_mₑ": {"along a": 1.5, "along b": "over 50", "along c": "over 50"}, "hole_density_of_states_mass_mₑ": 6.9, "effective_density_of_valence_states_at_300_K_per_cm3": 4.5e+20, "valence_top_at": "zone-boundary point k = (0.5, 0, −0.5)", "distance_to_the_next_valence_band_eV": 0.0}, "ground_state": {"method": "r²SCAN+rVV10", "program": "dft", "energy_above_hull_meV_per_atom": 135, "magnetic_order": "none"}, "notes_on_the_results": {"notes": ["Electrons, whose edge lies at Γ: 1.92 mₑ along b, 2.55 along a and 86 along c, with a harmonic mean of 3.25. Their density-of-states mass, with all bands and valleys, is 2.86 mₑ. At the edge's own wavevector, the next band lies 0.39 eV higher. Among the states within 0.1 eV of the edge, that vertical distance falls to about 0.18 eV.", "Holes, whose edge lies at the zone-boundary point k = (0.5, 0, −0.5): 1.52 mₑ along a, 71 along b and 150 along c, with a harmonic mean of 4.43. Their density-of-states mass, with all bands and valleys, is 6.88 mₑ. At the edge's own wavevector, the next band lies 0.03 eV lower. Among the states within 0.1 eV of the edge, that vertical distance falls to zero.", "The remaining notes are on the crystal's structure and ground state.", "Its volume ends 8% smaller than in the measured structure from which it began. The calculation leaves out thermal and zero-point expansion."], "on_the_method": {"known_error": "We have no test on crystals of molecules or on bands as narrow as its electrons' and holes', whose masses depend strongly on the functional, and whose real carriers often hop as small polarons."}}, "run_times": {"this_property": ["r²SCAN+rVV10 single point with band energies, 6 runs (80 atoms, 16 k-points): from 19 s (bands at 1 k-point) to 4.1 min (bands at 320 k-points) on 16 vCPUs (Intel Xeon), summing to 13 min.", "BoltzTraP2, band interpolation and Boltzmann transport (80 atoms, 8 bands, 436 irreducible k-points): 3 s on 4 vCPUs (AMD EPYC).", "Together these used 3.5 vCPU-hours."]}}